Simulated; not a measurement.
{"formula": "LiEuPSe4", "space_group": "Ama2", "property": "cell", "units": {"volume": "Å³ per atom", "a": "Å", "b": "Å", "c": "Å"}, "notes": ["A calculated cell leaves out zero-point and thermal expansion, unless its method names them.", "The starting structure is a calculated one from the Materials Project, with 14 atoms in the primitive cell.", "Each ground state has the lowest of a few collinear magnetic orders, which needn't be the real crystal's.", "A method without structure_from relaxed the crystal itself. Its time sums all of its runs on this crystal, with any search of magnetic orders. A method with structure_from starts from that ground state, whose runs its time leaves out, and so does one with relaxed_again_from, which then relaxes the crystal by its own method. Runs on elements and free atoms, which many crystals share, are mostly left out too. Machines differ, so like runs' times can differ severalfold. K-points are counted before symmetry."], "notes_on_several_methods": [{"methods": ["LDA", "AM05", "PBE", "PBEsol", "optB86b-vdW", "optB88-vdW", "PBE+D3", "rev-vdW-DF2", "revPBE+D3", "rVV10", "vdW-DF-cx", "vdW-DF2", "vdW-DF3-opt2"], "note": "The ground state's runs didn't search the filling of the open d or f shell, so a state of lower energy, perhaps with a gap, may have been missed."}, {"methods": ["r²SCAN", "r²SCAN+D3", "r²SCAN+D4", "r²SCAN+rVV10"], "note": "r²SCAN can make the volume of a compound of divalent Eu 5% too small. It also binds trivalent Eu too weakly, by about 0.6 eV for each Eu atom beyond its usual error, in our test against measurement."}], "calculated": {"the local density approximation": [{"method": "LDA", "program": "our DFT code", "values": {"volume": 23.13, "a": 9.53, "b": 9.591, "c": 7.086}, "magnetic_order": "antiferromagnetic", "vCPU_hours": 2.7, "longest_run": "Our DFT code, LDA single point with band energies (14 atoms, 294 k-points, bands at 282 k-points, spin-polarised): 2.5 min on 16 vCPUs (AMD EPYC)"}], "GGAs": [{"method": "AM05", "program": "VASP 6.6.1", "values": {"volume": 24.76, "a": 9.679, "b": 9.785, "c": 7.32}, "magnetic_order": "antiferromagnetic, undecided"}, {"method": "BLYP", "program": "our DFT code", "caution": "Some of these results are doubtful; see the notes after them.", "values": {"volume": 31.53, "a": 9.208, "b": 10.438, "c": 9.187}, "magnetic_order": "antiferromagnetic", "vCPU_hours": 3.4, "longest_run": "Our DFT code, BLYP single point with band energies (28 atoms, 96 k-points, bands at 35 k-points, spin-polarised): 99 s on 16 vCPUs (AMD EPYC)", "notes_on_the_results": {"notes": ["Its relaxation moved far from the starting structure, so its bonding may differ from the real crystal's."]}}, {"method": "PBE", "program": "VASP 6.6.1", "values": {"volume": 26.11, "a": 9.767, "b": 9.941, "c": 7.529}, "magnetic_order": "antiferromagnetic, undecided"}, {"method": "PBE", "program": "our DFT code", "values": {"volume": 26.19, "a": 9.776, "b": 9.952, "c": 7.537}, "magnetic_order": "antiferromagnetic, undecided", "vCPU_hours": 3.2, "longest_run": "Our DFT code, PBE single point with band energies (28 atoms, 120 k-points, bands at 93 k-points, spin-polarised): 2.7 min on 16 vCPUs (AMD EPYC)", "notes_on_the_results": {"notes": ["Band gap (PBE): 0.07 eV, direct. That is in the zone of the magnetic cell, which is twice as large as the crystal's primitive cell and folds its bands. But PBE puts europium's filled 4f states too high, so the real gap may be much wider."]}}, {"method": "PBEsol", "program": "our DFT code", "notes": ["PBEsol puts Eu's filled 4f levels too high, which narrows the gap of a compound of divalent Eu or closes it, and its volume can be 10% too small."], "values": {"volume": 24.17, "a": 9.642, "b": 9.727, "c": 7.216}, "magnetic_order": "antiferromagnetic, undecided", "vCPU_hours": 2.2, "longest_run": "Our DFT code, PBEsol single point with band energies (14 atoms, 256 k-points, bands at 50 k-points, spin-polarised): 71 s on 16 vCPUs (Intel Xeon)"}, {"method": "PBEsol", "program": "VASP 6.6.1", "values": {"volume": 24.15, "a": 9.641, "b": 9.726, "c": 7.212}, "magnetic_order": "antiferromagnetic, undecided"}, {"method": "revPBE", "program": "our DFT code", "values": {"volume": 29.87, "a": 9.375, "b": 10.307, "c": 8.655}, "magnetic_order": "antiferromagnetic", "vCPU_hours": 5.3, "longest_run": "Our DFT code, revPBE single point with band energies (28 atoms, 120 k-points, bands at 67 k-points, spin-polarised): 4.2 min on 16 vCPUs (AMD EPYC)"}, {"method": "RPBE", "program": "our DFT code", "caution": "Some of these results are doubtful; see the notes after them.", "values": {"volume": 31.28, "a": 9.26, "b": 10.371, "c": 9.12}, "magnetic_order": "antiferromagnetic", "vCPU_hours": 2.7, "longest_run": "Our DFT code, RPBE single point with band energies (28 atoms, 48 k-points, bands at 66 k-points, spin-polarised): 1.9 min on 16 vCPUs (AMD EPYC)", "notes_on_the_results": {"notes": ["Its relaxation moved far from the starting structure, so its bonding may differ from the real crystal's."]}}], "GGAs with dispersion forces": [{"method": "BEEF-vdW", "program": "VASP 6.6.1", "values": {"volume": 27.19, "a": 9.844, "b": 10.05, "c": 7.696}, "magnetic_order": "antiferromagnetic, undecided"}, {"method": "optB86b-vdW", "program": "VASP 6.6.1", "values": {"volume": 24.75, "a": 9.726, "b": 9.806, "c": 7.267}, "magnetic_order": "antiferromagnetic, undecided"}, {"method": "optB88-vdW", "program": "VASP 6.6.1", "values": {"volume": 25.37, "a": 9.772, "b": 9.875, "c": 7.361}, "magnetic_order": "antiferromagnetic"}, {"method": "PBE+D3", "program": "our DFT code", "values": {"volume": 24.15, "a": 9.651, "b": 9.727, "c": 7.202}, "magnetic_order": "antiferromagnetic, undecided", "vCPU_hours": 2.5, "longest_run": "Our DFT code, PBE+D3 single point with band energies (14 atoms, 256 k-points, bands at 215 k-points, spin-polarised): 1.9 min on 16 vCPUs (Intel Xeon)"}, {"method": "rev-vdW-DF2", "program": "VASP 6.6.1", "values": {"volume": 24.91, "a": 9.736, "b": 9.819, "c": 7.296}, "magnetic_order": "antiferromagnetic, undecided"}, {"method": "revPBE+D3", "program": "our DFT code", "values": {"volume": 23.56, "a": 9.615, "b": 9.658, "c": 7.103}, "magnetic_order": "antiferromagnetic, undecided", "vCPU_hours": 2.5, "longest_run": "Our DFT code, revPBE+D3 single point with band energies (14 atoms, 288 k-points, bands at 221 k-points, spin-polarised): 2.9 min on 16 vCPUs (Intel Xeon)"}, {"method": "rVV10", "program": "VASP 6.6.1", "values": {"volume": 25.73, "a": 9.827, "b": 9.928, "c": 7.385}, "magnetic_order": "antiferromagnetic, undecided"}, {"method": "vdW-DF-cx", "program": "VASP 6.6.1", "values": {"volume": 24.45, "a": 9.709, "b": 9.765, "c": 7.22}, "magnetic_order": "antiferromagnetic, undecided"}, {"method": "vdW-DF2", "program": "VASP 6.6.1", "values": {"volume": 28.3, "a": 9.969, "b": 10.197, "c": 7.795}, "magnetic_order": "antiferromagnetic, undecided"}, {"method": "vdW-DF3-opt2", "program": "VASP 6.6.1", "values": {"volume": 24.7, "a": 9.712, "b": 9.797, "c": 7.269}, "magnetic_order": "antiferromagnetic, undecided"}], "meta-GGAs": [{"method": "LAK", "program": "VASP 6.6.1", "values": {"volume": 27.09, "a": 9.927, "b": 10.031, "c": 7.617}, "magnetic_order": "ferromagnetic, undecided"}, {"method": "r²SCAN", "program": "our DFT code", "values": {"volume": 25.94, "a": 9.807, "b": 9.915, "c": 7.47}, "magnetic_order": "antiferromagnetic", "vCPU_hours": 3.8, "longest_run": "Our DFT code, r²SCAN single point with band energies (28 atoms, 128 k-points, bands at 55 k-points, spin-polarised): 3.9 min on 16 vCPUs (AMD EPYC)", "notes_on_the_results": {"notes": ["Band gap (r²SCAN): 0.15 eV, direct. That is in the zone of the magnetic cell, which is twice as large as the crystal's primitive cell and folds its bands. But r²SCAN puts europium's filled 4f states too high, so the real gap may be much wider."]}}, {"method": "r²SCAN", "program": "VASP 6.6.1", "values": {"volume": 25.73, "a": 9.803, "b": 9.898, "c": 7.425}, "magnetic_order": "antiferromagnetic"}, {"method": "r²SCAN", "program": "ABINIT 10.8.3", "values": {"volume": 25.72, "a": 9.789, "b": 9.9, "c": 7.43}, "magnetic_order": "antiferromagnetic"}, {"method": "r²SCAN+D3", "program": "our DFT code", "values": {"volume": 25.04, "a": 9.74, "b": 9.829, "c": 7.322}, "magnetic_order": "antiferromagnetic", "vCPU_hours": 3.5, "longest_run": "Our DFT code, r²SCAN+D3 single point with band energies (28 atoms, 128 k-points, bands at 55 k-points, spin-polarised): 2.2 min on 16 vCPUs (AMD EPYC)", "notes_on_the_results": {"notes": ["Band gap (r²SCAN+D3): 0.13 eV, direct. That is in the zone of the magnetic cell, which is twice as large as the crystal's primitive cell and folds its bands. But r²SCAN puts europium's filled 4f states too high, so the real gap may be much wider."]}}, {"method": "r²SCAN+D4", "program": "our DFT code", "values": {"volume": 25.35, "a": 9.766, "b": 9.86, "c": 7.371}, "magnetic_order": "antiferromagnetic", "vCPU_hours": 3.7, "longest_run": "Our DFT code, r²SCAN+D4 single point with band energies (28 atoms, 128 k-points, bands at 55 k-points, spin-polarised): 2.1 min on 16 vCPUs (AMD EPYC)", "notes_on_the_results": {"notes": ["Band gap (r²SCAN+D4): 0.13 eV, direct. That is in the zone of the magnetic cell, which is twice as large as the crystal's primitive cell and folds its bands. But r²SCAN puts europium's filled 4f states too high, so the real gap may be much wider."]}}, {"method": "r²SCAN+rVV10", "program": "our DFT code", "values": {"volume": 25.14, "a": 9.756, "b": 9.84, "c": 7.331}, "magnetic_order": "antiferromagnetic", "vCPU_hours": 3.7, "longest_run": "Our DFT code, r²SCAN+rVV10 single point with band energies (28 atoms, 128 k-points, bands at 55 k-points, spin-polarised): 3.2 min on 16 vCPUs (AMD EPYC)", "notes_on_the_results": {"notes": ["Band gap (r²SCAN+rVV10): 0.12 eV, direct. That is in the zone of the magnetic cell, which is twice as large as the crystal's primitive cell and folds its bands. But r²SCAN puts europium's filled 4f states too high, so the real gap may be much wider."]}}], "hybrid functionals": [{"method": "B3LYP", "program": "our DFT code", "values": {"volume": 30.17, "a": 9.54, "b": 10.306, "c": 8.592}, "magnetic_order": "antiferromagnetic, undecided", "vCPU_hours": 27, "longest_run": "Our DFT code, B3LYP single point (28 atoms, 8 k-points, spin-polarised): 6.4 min on 32 vCPUs (AMD EPYC)"}, {"method": "HSE06", "program": "our DFT code", "values": {"volume": 26.58, "a": 9.82, "b": 9.973, "c": 7.599}, "magnetic_order": "antiferromagnetic, undecided", "vCPU_hours": 23, "longest_run": "Our DFT code, HSE06 single point (28 atoms, 8 k-points, spin-polarised): 8.6 min on 32 vCPUs (AMD EPYC)"}, {"method": "HSE06+D3", "program": "our DFT code", "values": {"volume": 24.12, "a": 9.64, "b": 9.724, "c": 7.206}, "magnetic_order": "antiferromagnetic, undecided", "vCPU_hours": 27, "longest_run": "Our DFT code, HSE06+D3 single point (28 atoms, 8 k-points, spin-polarised): 14 min on 32 vCPUs (Intel Xeon)"}, {"method": "HSEsol", "program": "our DFT code", "values": {"volume": 25.2, "a": 9.712, "b": 9.835, "c": 7.387}, "magnetic_order": "antiferromagnetic, undecided", "vCPU_hours": 63, "longest_run": "Our DFT code, HSEsol relaxation (28 atoms, 8 k-points, spin-polarised, 6 steps): 32 min on 32 vCPUs (Intel Xeon)"}, {"method": "PBE0", "program": "our DFT code", "values": {"volume": 26.54, "a": 9.825, "b": 9.967, "c": 7.589}, "magnetic_order": "antiferromagnetic, undecided", "vCPU_hours": 25, "longest_run": "Our DFT code, PBE0 single point (28 atoms, 8 k-points, spin-polarised): 9.9 min on 32 vCPUs (Intel Xeon)"}, {"method": "r²SCAN0", "program": "our DFT code", "values": {"volume": 26.33, "a": 9.835, "b": 9.949, "c": 7.534}, "magnetic_order": "antiferromagnetic, undecided", "vCPU_hours": 25, "longest_run": "Our DFT code, r²SCAN0 single point (28 atoms, 8 k-points, spin-polarised): 8.7 min on 32 vCPUs (Intel Xeon)"}, {"method": "r²SCANh", "program": "our DFT code", "values": {"volume": 26.18, "a": 9.823, "b": 9.939, "c": 7.507}, "magnetic_order": "antiferromagnetic, undecided", "vCPU_hours": 29, "longest_run": "Our DFT code, r²SCANh single point (28 atoms, 8 k-points, spin-polarised): 13 min on 32 vCPUs (Intel Xeon)"}]}, "without_a_value": [{"methods": ["SCAN in VASP"], "why": "Our set-up doesn't run it."}, {"methods": ["revTPSS in VASP"], "why": "Our set-up doesn't run it."}, {"methods": ["MS2 in VASP"], "why": "Our set-up doesn't run it."}, {"methods": ["r²SCAN-L in VASP"], "why": "Our set-up doesn't run it."}, {"methods": ["OFR2 in VASP"], "why": "Our set-up doesn't run it."}]}